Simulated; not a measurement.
{"formula": "C9H6N12S4Zn4", "space_group": "R3m", "property": "electronic permittivity and Born charges", "method": {"name": "HSE06 perturbation theory, with the ions held, on the structure from r²SCAN+rVV10", "program": "dft", "known_error": "In our tests of HSE06 on 19 crystals without moments, the electronic permittivity was typically 2% from the measured one, and at worst 35% too low, but no tested crystal was molecular or hydrogen-bonded."}, "notes": ["The indices and the reflectance, at normal incidence, hold well below the gap and above the vibrations, and the polarisability is by Clausius and Mossotti's relation. A single permittivity is a mean over directions, and the single index and the reflectance follow from the mean electronic permittivity. The principal indices are listed lowest first, and the birefringence is their spread.", "Tensors have x along a and y in the plane of a and b, and a Born tensor is that of the atom at its site's listed position, with a row for each direction of the field. An element's sites are numbered in the structure's order.", "The structure's stability wasn't tested in HSE06.", "The remaining notes are on the crystal's structure and ground state.", "The gap in r²SCAN+rVV10 is typically 20 to 30% too narrow, by our tests."], "values": {"electronic_permittivity": 3.09, "refractive_index": 1.76, "principal_refractive_indices": [1.63, 1.82, 1.82], "birefringence": 0.189, "reflectance_below_the_gap": 0.076, "electronic_polarisability_Å3_per_formula_unit": 44.7, "electronic_permittivity_tensor": [[3.31, 0, 0], [0, 3.31, 0], [0, 0, 2.66]], "born_charges_e": [{"site": "Zn1", "mean": 2.51, "tensor": [[2.57, 0, 0], [0, 2.57, 0], [0, 0, 2.38]]}, {"site": "Zn2", "mean": 2.1, "tensor": [[2.26, 0.05, 0.09], [0.05, 2.33, -0.05], [0.05, -0.03, 1.71]]}, {"site": "C1", "mean": 0.99, "tensor": [[2.05, -1.24, -0.82], [-1.24, 0.63, 0.47], [-0.93, 0.54, 0.28]]}, {"site": "C2", "mean": 0.41, "tensor": [[0.42, -0.2, 0.09], [-0.31, 0.59, -0.27], [0.08, -0.33, 0.21]]}, {"site": "N1", "mean": -1.46, "tensor": [[-2.31, 0.96, 0.66], [0.96, -1.19, -0.38], [0.76, -0.44, -0.89]]}, {"site": "N2", "mean": -0.96, "tensor": [[-1.22, 0.15, 0.33], [0.15, -1.05, -0.19], [0.46, -0.26, -0.6]]}, {"site": "N3", "mean": -0.71, "tensor": [[-0.52, 0.13, -0.05], [0.34, -1.04, 0.41], [-0.22, 0.42, -0.59]]}, {"site": "H", "mean": 0.21, "tensor": [[0.17, 0.05, 0.02], [-0.02, 0.24, 0.08], [-0.06, 0.1, 0.23]]}, {"site": "S1", "mean": -1.44, "tensor": [[-1.41, 0, 0], [0, -1.41, 0], [0, 0, -1.51]]}, {"site": "S2", "mean": -0.83, "tensor": [[-1.25, 0.44, 0.3], [0.44, -0.74, -0.17], [0.33, -0.19, -0.5]]}]}, "structure": {"cell": {"a": 13.964, "c": 8.089}, "sites": [["Zn", "3a", 0, 0, 0], ["Zn", "9b", 0.0812, 0.9188, 0.4363], ["C", "9b", 0.1228, 0.8772, 0.8883], ["C", "18c", 0.1113, 0.3744, 0.2948], ["N", "9b", 0.0763, 0.9237, 0.9304], ["N", "9b", 0.1561, 0.8439, 0.3381], ["N", "18c", 0.1856, 0.4692, 0.2292], ["H", "18c", 0.0257, 0.3508, 0.3121], ["S", "3a", 0, 0, 0.2904], ["S", "9b", 0.1862, 0.8138, 0.8251]], "relaxed_in": "r²SCAN+rVV10", "starting_structure": "a measured one from the Crystallography Open Database"}, "ground_state": {"method": "r²SCAN+rVV10", "program": "dft", "energy_above_hull_meV_per_atom": 216, "magnetic_order": "none"}, "run_times": {"this_property": ["HSE06 single point (35 atoms, 2×2×2 k-mesh): 14 s on 16 vCPUs (AMD EPYC).", "HSE06 DFPT permittivity and Born charges with their ground state (35 atoms, 2×2×2 k-mesh, further k-points of its own for the field's response): 64 s on 16 vCPUs (AMD EPYC).", "Together these used 21 vCPU-minutes."]}}